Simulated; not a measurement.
{"formula": "NiPd3Se8", "space_group": "C2/m", "property": "orbital make-up of the electronic states", "method": {"name": "r²SCAN+rVV10, with Löwdin's projections of the states", "program": "our DFT code", "known_error": "In our tests on 61 crystals, our DFT code and VASP agreed within 0.05 eV on a centre and 1 point on a share nine times in ten, but another choice of orbitals often changes a share by 10 to 60% of itself, and typically moves a centre by 0.1 eV, or by 0.3 for an early metal's d and 0.7 for a metal's p."}, "notes": ["Our DFT code projects the states on free atoms' orbitals, made orthogonal by Löwdin's method, and our own script averages over energy, so counts and shares are approximate.", "A shell's centre is the mean energy of the middle 80% of its filled states, over all its element's atoms, and its marks are the means around their 10% and 90% points. Its count includes its share of the bonds, so a formally empty shell has one too.", "Energies are from the Fermi level, and states are counted down to −12 eV, or −17 for Se 4p. A shell may have gaps between its marks, so its centre is a mean and needn't be a level. Weight in a distant band can pull a mark far out, and the centre too.", "Densities of states are of both spins, and are converged to about 5%, except beside narrow peaks and in dips. Those at the Fermi level are averaged over about 0.1 eV, so beside a steep edge they take in its tail.", "The rest of the states lies in shells that aren't named, such as most elements' outer s, or in no orbital, as between the atoms. Most metals' empty p shells aren't projected on, so their neighbours' counts and shares take in part of that weight.", "These states are calculated without spin–orbit coupling, which would split Se 4p."], "values": {"filled_shells": {"Ni 3d": {"electrons_per_atom": 8.6, "centre_eV": -2.76, "lower_mark_eV": -4.4, "upper_mark_eV": -1.6}, "Pd 4d": {"electrons_per_atom": 8.7, "centre_eV": -4.03, "lower_mark_eV": -5.8, "upper_mark_eV": -2.2}, "Se 4p": {"electrons_per_atom": 4.3, "centre_eV": -3.65, "lower_mark_eV": -6.2, "upper_mark_eV": -1.0}}, "states_at_the_fermi_level_per_eV_per_atom": 0.4, "mean_states_per_eV_per_atom_in_ranges_from_the_fermi_level": {"−1.5 to 0 eV": 0.43, "−0.3 to 0 eV": 0.31, "0 to 0.3 eV": 0.47, "0 to 1.5 eV": 0.61}, "shares_at_the_fermi_level_percent": {"Se 4p": 63, "Pd 4d": 18, "Ni 3d": 12, "the rest": 7}, "states_at_the_fermi_level_per_eV_per_atom_of_its_element": {"Ni 3d": 0.58, "Pd 4d": 0.28, "Se 4p": 0.38}}, "structure": {"cell": {"a": 9.824, "b": 7.406, "c": 8.073, "beta": 127.48}, "sites": [["Ni", "2a", 0, 0, 0], ["Pd", "2b", 0, 0.5, 0], ["Pd", "4f", 0.25, 0.25, 0.5], ["Se", "4i", 0.1994, 0, 0.6671], ["Se", "4i", 0.2886, 0, 0.3199], ["Se", "8j", 0.049, 0.2399, 0.8406]], "relaxed_in": "r²SCAN+rVV10", "starting_structure": "a calculated one from the Alexandria database"}, "ground_state": {"method": "r²SCAN+rVV10", "program": "our DFT code", "energy_above_hull_meV_per_atom": 7, "magnetic_order": "none"}, "notes_on_the_results": {"notes": ["Within 1.5 eV of the Fermi level the density of states, per eV and atom and averaged over about 0.1 eV, is highest (0.82) at the upper end of that range. Within 1.5 eV of the Fermi level it is lowest (0.24) at −0.35 eV."]}, "run_times": {"this_property": ["Our DFT code, r²SCAN+rVV10 single point with density of states (12 atoms, 7×7×7 k-mesh, 12×12×12 k-mesh for the density of states): 68 s on 16 vCPUs (AMD EPYC)."]}}